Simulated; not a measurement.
{"series": "Ions by the loss of tmeda from MCl2(tmeda), in the gas", "what_changes": "the central atom, M", "about": "These values are gathered from the members' own records, and the series may have further members that aren't given here. A pair of members is compared in the methods that have both. The methods disagree on it if two put it in opposite orders, each by more than any stated margin, and it's otherwise too close to tell if one is within that margin. Signs are counted likewise. A percentage is null where the mean size is within the margin. Agreement between methods doesn't show that they're right.", "quantities": [{"quantity": "the threshold at 0 K of dissociative ionisation, in eV", "methods_and_checks": ["A threshold is the least energy that an electron has to bring for the parts at rest, with no barrier or resonance calculated, and a negative one means that the step gives out energy. Single points in PySCF, in a triple-zeta basis with diffuse functions (quadruple zeta for CCSD(T)), on ωB97X-D3(BJ) structures, with a shared spin–orbit shift and, unless the value is vertical, zero-point energy. A member may never have been made. Each ion has the lowest form that any start reached. Other isomers weren't searched for, and may lie lower. The check that follows covers only the members that are marked as within it. On 16 measured thresholds of dissociative ionisation (of halomethanes, three hydrides and three carbonyls), ωB97M-V is off by a mean of 0.25 eV (2.1%), which passes the limit of 3% that was set beforehand, as do its trends."], "members": [{"member": "e⁻ + CoCl2(tmeda) → CoCl2⁺ + tmeda + 2 e⁻", "ωB97M-V": 13.09, "PBE0-D3(BJ)": 12.64, "r²SCAN-D4": 12.19, "B2GP-PLYP-D3(BJ)": 13.03}, {"member": "e⁻ + NiCl2(tmeda) → NiCl2⁺ + tmeda + 2 e⁻", "note": "The methods disagree on the spin of NiCl2⁺: in CCSD(T) the quartet, at the neutral's structure, is 0.12 eV below the relaxed doublet that is given, in electronic energy. The methods disagree on the spin of NiCl2⁺: the quartet is lower in PBE0-D3(BJ) and r²SCAN-D4, by up to 0.57 eV. The relaxed NiCl2⁺ is taken as the doublet in every method. In ωB97M-V, NiCl2⁺ is a mixture of spins (⟨S²⟩ is 1.50, against 0.75 for a pure doublet), and no energy is corrected for that.", "ωB97M-V": 13.78, "PBE0-D3(BJ)": 13.59, "r²SCAN-D4": 13.66, "B2GP-PLYP-D3(BJ)": 14.0}, {"member": "e⁻ + PdCl2(tmeda) → PdCl2⁺ + tmeda + 2 e⁻", "ωB97M-V": 13.81, "PBE0-D3(BJ)": 13.4, "r²SCAN-D4": 13.17, "B2GP-PLYP-D3(BJ)": 14.21}, {"member": "e⁻ + PtCl2(tmeda) → PtCl2⁺ + tmeda + 2 e⁻", "ωB97M-V": 13.98, "PBE0-D3(BJ)": 13.64, "r²SCAN-D4": 13.54, "B2GP-PLYP-D3(BJ)": 14.11}], "agreement": {"margin": 0.05, "all methods": {"on_each_member's_sign": {"agree": 4, "disagree": 0}, "on_each_pair's_order": {"agree": 3, "disagree": 3}}, "PBE0-D3(BJ) against ωB97M-V": {"on_each_member's_sign": {"agree": 4, "disagree": 0}, "on_each_pair's_order": {"agree": 4, "disagree": 0, "too_close_to_tell": 2}, "mean_difference": -0.347, "mean_absolute_difference_as_percent_of_the_mean_size": 2.5, "mean_absolute_difference_in_changes_between_members_as_percent_of_their_mean_size": 31.5}, "r²SCAN-D4 against ωB97M-V": {"on_each_member's_sign": {"agree": 4, "disagree": 0}, "on_each_pair's_order": {"agree": 4, "disagree": 1, "too_close_to_tell": 1}, "mean_difference": -0.525, "mean_absolute_difference_as_percent_of_the_mean_size": 3.8, "mean_absolute_difference_in_changes_between_members_as_percent_of_their_mean_size": 94.1}, "B2GP-PLYP-D3(BJ) against ωB97M-V": {"on_each_member's_sign": {"agree": 4, "disagree": 0}, "on_each_pair's_order": {"agree": 4, "disagree": 1, "too_close_to_tell": 1}, "mean_difference": 0.172, "mean_absolute_difference_as_percent_of_the_mean_size": 1.5, "mean_absolute_difference_in_changes_between_members_as_percent_of_their_mean_size": 54.4}}}, {"quantity": "the threshold at 0 K of dissociative attachment, with the electron on what remains, in eV", "methods_and_checks": ["A threshold is the least energy that an electron has to bring for the parts at rest, with no barrier or resonance calculated, and a negative one means that the step gives out energy. Single points in PySCF, in a triple-zeta basis with diffuse functions (quadruple zeta for CCSD(T)), on ωB97X-D3(BJ) structures, with a shared spin–orbit shift and, unless the value is vertical, zero-point energy. A member may never have been made. Each ion has the lowest form that any start reached. Other isomers weren't searched for, and may lie lower. Thresholds of attachment aren't checked against measurements."], "members": [{"member": "e⁻ + CoCl2(tmeda) → CoCl2⁻ + tmeda", "note": "In the reference determinant of B2GP-PLYP-D3(BJ), CoCl2⁻ is a mixture of spins (⟨S²⟩ is 2.17, against 2.00 for a pure triplet), which makes B2GP-PLYP-D3(BJ) less sure.", "ωB97M-V": -0.26, "PBE0-D3(BJ)": -0.17, "r²SCAN-D4": -0.29, "B2GP-PLYP-D3(BJ)": -0.29}, {"member": "e⁻ + NiCl2(tmeda) → NiCl2⁻ + tmeda", "ωB97M-V": -0.56, "PBE0-D3(BJ)": -0.5, "r²SCAN-D4": -0.32, "B2GP-PLYP-D3(BJ)": -0.87}, {"member": "e⁻ + PdCl2(tmeda) → PdCl2⁻ + tmeda", "ωB97M-V": -1.04, "PBE0-D3(BJ)": -0.86, "r²SCAN-D4": -0.54, "B2GP-PLYP-D3(BJ)": -0.6}, {"member": "e⁻ + PtCl2(tmeda) → PtCl2⁻ + tmeda", "ωB97M-V": -0.2, "PBE0-D3(BJ)": -0.17, "r²SCAN-D4": -0.13, "B2GP-PLYP-D3(BJ)": 0.11}], "agreement": {"margin": 0.05, "all methods": {"on_each_member's_sign": {"agree": 3, "disagree": 1}, "on_each_pair's_order": {"agree": 3, "disagree": 1, "too_close_to_tell": 2}}, "PBE0-D3(BJ) against ωB97M-V": {"on_each_member's_sign": {"agree": 4, "disagree": 0}, "on_each_pair's_order": {"agree": 5, "disagree": 0, "too_close_to_tell": 1}, "mean_difference": 0.09, "mean_absolute_difference_as_percent_of_the_mean_size": 17.5, "mean_absolute_difference_in_changes_between_members_as_percent_of_their_mean_size": 17.0}, "r²SCAN-D4 against ωB97M-V": {"on_each_member's_sign": {"agree": 4, "disagree": 0}, "on_each_pair's_order": {"agree": 5, "disagree": 0, "too_close_to_tell": 1}, "mean_difference": 0.195, "mean_absolute_difference_as_percent_of_the_mean_size": 40.8, "mean_absolute_difference_in_changes_between_members_as_percent_of_their_mean_size": 62.4}, "B2GP-PLYP-D3(BJ) against ωB97M-V": {"on_each_member's_sign": {"agree": 3, "disagree": 1}, "on_each_pair's_order": {"agree": 5, "disagree": 1}, "mean_difference": 0.103, "mean_absolute_difference_as_percent_of_the_mean_size": 52.9, "mean_absolute_difference_in_changes_between_members_as_percent_of_their_mean_size": 91.8}}}]}